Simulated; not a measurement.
{"formula": "Li2MgUS4", "space_group": "P2/m", "property": "Bader charges", "method": {"name": "r²SCAN, with Bader's analysis of the density", "program": "our DFT code", "known_error": "In our tests on over 100 crystals, our DFT code's and VASP's mean charges of an element differed by 0.01 e in the median, and by about 0.3 e at most, in perchlorates, where our DFT code's match a calculation with all the electrons."}, "notes": ["Sites are numbered by element in the order of the structure's list, and are given only where an element's atoms differ by 0.05 e or more.", "A Bader charge is not an oxidation state: in a salt it's usually smaller, and in an alloy it also counts how the atoms share the space.", "Our own script averages the atoms' charges, and gives any maximum of the density on a bond between two like atoms of a non-metal or metalloid to those atoms.", "The values leave out spin–orbit coupling.", "The remaining notes are on the crystal's structure and ground state.", "A partly filled 5f shell has several states in r²SCAN, and a calculation can end in one that is up to 0.1 eV per atom above the lowest, with another gap and another ranking of the magnetic orders.", "The ground state's moments on uranium are the spins alone, without the orbital moments that spin–orbit coupling brings. The real moments on uranium, and their order, may be quite different, or they may vanish.", "r²SCAN puts the filled 5f levels of uranium too high and the empty ones too low, so the real gap may be much wider than r²SCAN's.", "r²SCAN can choose the wrong magnetic order, or give one to a crystal that really has none."], "caution": "The crystal's structure or ground state is in some doubt; see the notes after the results.", "structure": {"cell": {"a": 6.503, "b": 3.884, "c": 6.504, "beta": 108.99}, "sites": [["Li", "1a", 0, 0, 0], ["Li", "1e", 0.5, 0.5, 0], ["Mg", "1f", 0, 0.5, 0.5], ["U", "1g", 0.5, 0, 0.5], ["S", "2m", 0.2406, 0, 0.7396], ["S", "2n", 0.2451, 0.5, 0.2481]], "relaxed_in": "r²SCAN", "starting_structure": "a calculated one from the Alexandria database"}, "values": {"mean_charges_e": {"Li": 0.91, "Mg": 1.71, "U": 2.09, "S": -1.4}, "charges_of_unlike_sites_e": {"S1": -1.43, "S2": -1.38}, "mean_basin_volumes_Å3": {"Li": 3.9, "Mg": 5.9, "U": 19.0, "S": 30.7}}, "ground_state": {"method": "r²SCAN", "program": "our DFT code", "energy_above_hull_meV_per_atom": 15, "magnetic_order": "ferromagnetic", "kind_of_order_is_decided_in_this_method": false}, "notes_on_the_results": {"notes": ["The remaining notes are on the crystal's structure and ground state.", "The magnetic order is undecided, since the lowest states are too close to rank with confidence.", "The gap depends on the order: in r²SCAN and on the same k-points, another state, with opposed spins and no net moment, has a gap that is 0.15 eV wider.", "The magnetic order is in doubt, since the runs that ranked the orders may have filled the orbitals differently."]}, "run_times": {"this_property": ["Our DFT code, r²SCAN single point with Bader charges (8 atoms, 240 k-points, spin-polarised): 71 s on 16 vCPUs (Intel Xeon)."]}}